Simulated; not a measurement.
{"material": "Im-3m Nb(111) on Fd-3m Pd₁₃Te₃(111)", "family": "joints between two conductors", "design": {"substrate": "Pd13Te3", "film": "Nb", "fit": 1}, "method": "One abrupt interface between two stoichiometric slabs in vacuum, at 0 K, with the film strained to the substrate. Indices are on the axes of each space group's standard setting. Each crystal was relaxed beforehand in r²SCAN+rVV10 in VASP. The learned potential PET-MAD ranked its faces and endings, and with D3 chose the arrangement, and but for magnetic metals and some other magnets set the film's thinning and inner displacements and each slab's far face, which DFT holds as they are. r²SCAN+rVV10 in our DFT code (PAW, 480 eV, dipole correction) relaxed up to 6 Å on each side of the interface, and the same atoms of each slab alone, for up to three pairs of endings. The values are those of the pair with the highest work of separation less the cost of its two cuts, which is the potential's less what the bare slabs gain in DFT.", "check_against_measurements": {"summary": "The works were compared with published values for 30 pairs. The 6 pairs of solid elements, whose values rest on estimated surface energies, were 0.27 J/m² off (root mean square), but the 24 of a metal on a carbide, nitride or boride, mostly measured as liquid drops and then raised by 28% (the median by which the solid metals' calculated surface energies exceed their liquids' measured surface tensions), were 1.3 J/m² too high on average, and their differences hardly beat predicting none (1.15 against 1.26 J/m²). The work functions of 41 faces, nearly all of elements, were 0.31 eV off, and 0.11 eV too low on average. Works between other compounds, and the distance, are unchecked. About a fifth of the library was added after this comparison: most of its magnets, ordered alloys and semimetals, every crystal of over 24 atoms, and those with Pr, Nd or a noble gas.", "properties": {"work of separation": {"bar": "missed, with an error in a change of 1.18 J/m², against a bar of 0.45 and 1.44 for predicting no change", "least_change_taken_as_resolved": "1.45 J/m²"}, "contact potential": {"bar": "missed, with an error in a change of 0.41 eV, against a bar of 0.30 and 0.82 for predicting no change", "least_change_taken_as_resolved": "0.45 eV"}}}, "warnings": ["Only those faces of Pd₁₃Te₃ that have small cells were tried, so it may have one of lower energy.", "Nothing tests how far the two crystals would react in time, or whether this interface could be grown. Other faces, endings or oxygen contents can give very different values."], "substrate": {"formula": "Pd13Te3", "space_group": "Fd-3m", "lattice_lengths_A": [12.745, 12.745, 12.745], "face": "(111)", "cells_in_the_ending": 1, "outer_planes_before_relaxing": "Pd₄, Pd₃Te at 0.8 Å, Pd₃Te at 1.8 Å, Pd₃Te at 2.8 Å", "on_the_relaxed_bare_face": "each element's outermost atom lies at a depth of 0.0 Å for Pd and 0.6 Å for Te", "bare_work_function_eV": 4.66}, "film": {"formula": "Nb", "space_group": "Im-3m", "lattice_lengths_A": [3.294, 3.294, 3.294], "face": "(111)", "cells_in_the_ending": 1, "outer_planes_before_relaxing": "Nb, Nb at 1.0 Å, Nb at 1.9 Å, Nb at 2.9 Å", "note": "The lattice lengths are the unstrained crystal's, and the bare levels the strained film's.", "bare_work_function_eV": 3.67}, "fit": "4 cells of Nb(111) on 1 of Pd₁₃Te₃(111), with [01-1] along [10-1], in 70.3 Å² and 116 atoms; the film is strained by −3.3% and −3.3% in the plane and +5.2% along its normal", "values": {"work_of_separation_J_per_m2": 5.26, "shortest_distance_across_A": 2.67, "contact_potential_eV": -1.0}, "standard_errors": {}, "definitions": {"work_of_separation_J_per_m2": "The energy to part the interface into two relaxed slabs, with the film still strained.", "shortest_distance_across_A": "The shortest distance between an atom of the substrate and one of the film.", "contact_potential_eV": "The film's work function less the substrate's, on the bare faces that join."}, "search": ["the learned potential PET-MAD, with D3's dispersion, relaxed 48 placings of 3 pairs of endings, and has a work of separation of 5.56 J/m² for this one", "Pd₁₃Te₃ ends, before relaxing and in one cell of its face, in Pd₄, Pd₃Te at 0.8 Å, Pd₃Te at 1.8 Å, Pd₃Te at 2.8 Å"], "other_endings": ["in the same DFT with Pd₁₃Te₃ ending in Pd, Pd₄ at 1.0 Å, Pd₃Te at 1.8 Å, Pd₃Te at 2.8 Å (the cut goes through a plane of Pd₄, and leaves it partly filled, with Pd), which ranks 0.25 J/m² behind: contact potential −1.02 eV and work of separation 5.05 J/m², with a bare work function of 4.69 eV for Pd₁₃Te₃ and Nb–Pd nearest across (its joined cell's furthest atom, of Pd, moved 1.55 Å; less sure, for a rearranged joined cell and a slab that may have changed form)", "in the same DFT with Pd₁₃Te₃ ending in Pd₄, PdTe₃ at 0.9 Å, Pd₄ at 1.8 Å, Pd₄ at 2.9 Å, which ranks 0.65 J/m² behind: contact potential −0.93 eV and work of separation 4.60 J/m², with a bare work function of 4.60 eV for Pd₁₃Te₃ and Nb–Pd nearest across (its joined cell's furthest atom, of Pd, moved 0.32 Å)"], "bonding": "shortest distance across 2.67 Å (Nb–Pd, the film's atom first); contacts within 1.17 times their covalent radii and 0.7 Å of both atoms' shortest: Nb–Pd 61.1 per nm² at 2.67–3.24 Å, Nb–Te 7.1 per nm² at 2.79–3.22 Å", "structure": {"cell_A": [[9.012, 0.0, 0.0], [-4.506, 7.804, 0.0], [0.0, 0.0, 40.32]], "symbols": "Pd Pd Pd Pd Pd Te Te Te Pd Pd Pd Pd Pd Pd Pd Pd Pd Pd Pd Te Pd Pd Pd Te Te Pd Pd Pd Pd Pd Pd Pd Pd Pd Pd Pd Pd Te Te Te Pd Pd Pd Pd Pd Pd Pd Pd Pd Pd Pd Te Pd Pd Pd Te Te Pd Pd Pd Pd Pd Pd Pd Nb Nb Nb Nb Nb Nb Nb Nb Nb Nb Nb Nb Nb Nb Nb Nb Nb Nb Nb Nb Nb Nb Nb Nb Nb Nb Nb Nb Nb Nb Nb Nb Nb Nb Nb Nb Nb Nb Nb Nb Nb Nb Nb Nb Nb Nb Nb Nb Nb Nb Nb Nb", "substrate_atoms": 64, "positions_from_the_learned_potential_A": [[4.51, 2.61, 7.16], [-2.23, 6.5, 7.17], [0.01, 2.64, 7.17], [2.24, 6.5, 7.17], [0.0, 0.01, 7.94], [2.25, 3.91, 7.65], [-2.24, 3.91, 7.65], [0.01, 7.8, 7.65], [6.68, 1.35, 8.51], [4.51, 5.12, 8.51], [2.34, 1.35, 8.51], [0.0, 5.21, 8.68], [-2.43, 6.61, 9.77], [2.44, 6.61, 9.77], [0.01, 2.39, 9.77], [4.51, 2.6, 9.84], [0.0, 7.7, 10.33], [2.16, 3.96, 10.33], [-2.16, 3.96, 10.33], [0.0, 0.0, 10.55], [6.75, 1.31, 11.43], [2.27, 1.31, 11.43], [4.51, 5.19, 11.43], [0.0, 5.2, 11.42], [4.51, 2.6, 12.36], [0.0, 2.73, 12.45], [-2.14, 6.44, 12.45], [2.14, 6.44, 12.45], [0.0, 0.0, 13.04], [2.44, 3.79, 13.2], [6.57, 3.79, 13.2], [4.51, 0.22, 13.2], [-0.0, 5.2, 14.19], [6.87, 1.23, 14.29], [4.51, 5.34, 14.29], [2.14, 1.23, 14.29], [4.51, 2.6, 15.11], [-2.25, 6.5, 15.11], [2.25, 6.5, 15.11], [-0.0, 2.6, 15.11], [2.15, 3.96, 15.92], [-0.0, 7.68, 15.92], [-2.15, 3.96, 15.92], [0.0, 0.0, 15.96], [6.6, 1.39, 17.01], [2.4, 1.39, 17.01], [4.5, 5.03, 17.01], [-0.0, 5.2, 17.11], [-0.0, 2.5, 17.83], [-2.34, 6.55, 17.83], [2.33, 6.56, 17.83], [4.5, 2.6, 17.83], [2.29, 3.88, 18.76], [6.72, 3.88, 18.77], [4.5, 0.05, 18.77], [4.5, 7.8, 18.64], [-0.01, 5.2, 19.65], [4.5, 5.29, 19.78], [6.83, 1.26, 19.78], [2.17, 1.26, 19.78], [4.5, 2.6, 20.63], [-2.21, 6.48, 20.76], [2.2, 6.47, 20.76], [-0.01, 2.66, 20.76], [-0.0, 7.79, 33.16], [2.26, 6.5, 32.39], [6.76, 1.3, 31.53], [0.0, 7.8, 30.42], [2.25, 6.5, 29.46], [6.76, 1.3, 28.45], [4.51, 0.0, 27.47], [2.25, 6.5, 26.48], [6.75, 1.3, 25.46], [4.51, 0.0, 24.45], [2.25, 6.5, 23.48], [6.76, 1.3, 22.53], [4.5, 0.05, 21.47], [6.76, 3.89, 33.16], [0.0, 2.6, 32.39], [0.0, 5.2, 31.53], [6.76, 3.9, 30.42], [0.0, 2.6, 29.46], [0.0, 5.2, 28.45], [-2.25, 3.9, 27.47], [-0.0, 2.6, 26.48], [-0.0, 5.2, 25.47], [6.76, 3.9, 24.45], [-0.01, 2.6, 23.48], [-0.01, 5.2, 22.49], [6.71, 3.88, 21.47], [4.51, 7.79, 33.16], [-2.25, 6.5, 32.39], [2.26, 1.3, 31.53], [4.51, 7.8, 30.42], [-2.25, 6.5, 29.46], [2.26, 1.3, 28.45], [0.0, 0.0, 27.47], [-2.25, 6.5, 26.48], [2.25, 1.3, 25.46], [4.5, 7.8, 24.46], [-2.25, 6.51, 23.48], [2.24, 1.3, 22.53], [9.01, 0.0, 21.42], [2.25, 3.89, 33.16], [4.51, 2.6, 32.39], [4.51, 5.2, 31.53], [2.25, 3.9, 30.42], [4.51, 2.6, 29.46], [4.51, 5.2, 28.45], [2.26, 3.9, 27.47], [4.51, 2.6, 26.48], [4.51, 5.2, 25.46], [2.25, 3.9, 24.45], [4.5, 2.6, 23.44], [4.5, 5.21, 22.53], [2.29, 3.88, 21.47]], "relaxed_positions_A": [[4.51, 2.61, 7.16], [-2.23, 6.5, 7.17], [0.01, 2.64, 7.17], [2.24, 6.5, 7.17], [0.0, 0.01, 7.94], [2.25, 3.91, 7.65], [-2.24, 3.91, 7.65], [0.01, 7.8, 7.65], [6.68, 1.35, 8.51], [4.51, 5.12, 8.51], [2.34, 1.35, 8.51], [0.0, 5.21, 8.68], [-2.43, 6.61, 9.77], [2.44, 6.61, 9.77], [0.01, 2.39, 9.77], [4.51, 2.6, 9.84], [0.0, 7.7, 10.33], [2.16, 3.96, 10.33], [-2.16, 3.96, 10.33], [0.0, 0.0, 10.55], [6.75, 1.31, 11.43], [2.27, 1.31, 11.43], [4.51, 5.19, 11.43], [0.0, 5.2, 11.42], [4.51, 2.6, 12.36], [0.0, 2.73, 12.45], [-2.14, 6.44, 12.45], [2.14, 6.44, 12.45], [0.0, 0.0, 13.04], [2.44, 3.79, 13.2], [6.57, 3.79, 13.2], [4.51, 0.22, 13.2], [0.0, 5.2, 14.19], [6.87, 1.23, 14.29], [4.51, 5.34, 14.29], [2.14, 1.23, 14.29], [4.51, 2.6, 15.11], [-2.25, 6.5, 15.11], [2.25, 6.5, 15.11], [0.0, 2.6, 15.11], [2.15, 3.96, 15.92], [-0.0, 7.67, 15.92], [-2.14, 3.97, 15.92], [-0.01, 0.01, 15.99], [6.6, 1.4, 17.0], [2.43, 1.39, 17.02], [4.51, 5.0, 17.02], [0.01, 5.19, 17.15], [0.0, 2.49, 17.84], [-2.35, 6.56, 17.83], [2.35, 6.56, 17.84], [4.52, 2.59, 17.84], [2.31, 3.87, 18.76], [6.71, 3.88, 18.77], [4.5, 0.06, 18.77], [4.51, 7.8, 18.66], [0.01, 5.2, 19.67], [4.5, 5.27, 19.83], [6.82, 1.26, 19.83], [2.19, 1.27, 19.83], [4.52, 2.59, 20.67], [-2.2, 6.47, 20.8], [2.21, 6.47, 20.82], [0.0, 2.65, 20.82], [-0.05, 7.82, 33.23], [2.2, 6.53, 32.46], [6.71, 1.33, 31.6], [-0.05, 7.83, 30.48], [2.2, 6.53, 29.53], [6.71, 1.33, 28.52], [4.45, 0.03, 27.53], [2.22, 6.52, 26.55], [6.74, 1.31, 25.53], [4.51, -0.0, 24.5], [2.25, 6.5, 23.54], [6.76, 1.3, 22.58], [4.52, 0.04, 21.48], [6.7, 3.92, 33.23], [-0.05, 2.63, 32.46], [-0.05, 5.23, 31.6], [6.71, 3.93, 30.48], [-0.05, 2.62, 29.53], [-0.05, 5.23, 28.52], [-2.3, 3.93, 27.53], [-0.03, 2.62, 26.55], [-0.02, 5.21, 25.53], [6.76, 3.9, 24.5], [-0.0, 2.61, 23.54], [-0.0, 5.2, 22.56], [6.72, 3.87, 21.48], [4.45, 7.82, 33.23], [-2.3, 6.53, 32.46], [2.2, 1.33, 31.6], [4.45, 7.83, 30.48], [-2.31, 6.53, 29.53], [2.2, 1.33, 28.52], [-0.05, 0.03, 27.53], [-2.28, 6.52, 26.55], [2.23, 1.31, 25.53], [4.51, 7.8, 24.51], [-2.26, 6.51, 23.54], [2.24, 1.3, 22.58], [9.01, -0.0, 21.45], [2.2, 3.92, 33.23], [4.45, 2.63, 32.46], [4.45, 5.23, 31.6], [2.2, 3.93, 30.48], [4.45, 2.62, 29.53], [4.45, 5.23, 28.52], [2.2, 3.93, 27.53], [4.48, 2.62, 26.55], [4.48, 5.22, 25.53], [2.27, 3.89, 24.5], [4.51, 2.6, 23.51], [4.5, 5.21, 22.58], [2.32, 3.86, 21.48]], "largest_force_eV_per_A": 0.04}, "run_times": ["structure search with the learned potential PET-MAD and D3 (116 atoms): 176 s on 16 vCPUs (Intel Xeon).", "r²SCAN+rVV10 relaxation of a slab in our DFT code, 7 runs (52 to 116 atoms): 69 to 398 s each on 16 vCPUs (AMD EPYC, Intel Xeon).", "r²SCAN+rVV10 single point of a slab in our DFT code, 7 runs (52 to 116 atoms): 38 to 335 s each on 16 vCPUs (AMD EPYC, Intel Xeon)."]}